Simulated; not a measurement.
{"formula": "CdGeAs2", "space_group": "I-42d", "property": "self-trapping of a carrier as a small polaron", "of": {"carrier": "hole"}, "method": {"name": "r²SCAN+rVV10 supercell at one k-point, searched from several distortions in PBEsol, with the carrier's self-interaction avoided by taking its energy from an orbital of the distorted, neutral cell and its forces from a run with a twentieth of it", "program": "VASP 6.6.1, with our DFT code for the permittivities", "known_error": "In 34 cases in oxides and halides, of which only three were free holes, it agreed with measurement on whether a carrier traps itself."}, "notes": ["A starting distortion around a single atom was calculated for As, and for no other element."], "caution": "The crystal's structure or ground state is in some doubt; see the notes after the results.", "structure": {"cell": {"a": 5.957, "c": 11.236}, "sites": [["Cd", "4a", 0, 0, 0], ["Ge", "4b", 0, 0, 0.5], ["As", "8d", 0.2784, 0.25, 0.125]], "relaxed_in": "r²SCAN+rVV10", "starting_structure": "a calculated one from the Materials Project"}, "values": {"trapping_energy_eV": 0.0}, "ground_state": {"method": "r²SCAN+rVV10", "program": "our DFT code", "energy_above_hull_meV_per_atom": 0, "magnetic_order": "none"}, "notes_on_the_results": {"notes": ["The supercell has 48 atoms, and its images lie 11.0 Å apart. In that cell, at one mean-value k-point, away from Γ, VASP relaxed one starting distortion with PBEsol, in which it never bound the hole, and then that one with r²SCAN+rVV10. In r²SCAN+rVV10, at that k-point, the undistorted cell's highest filled orbital is 72% on As, 14% on Cd and 13% on Ge, counting only what lies within spheres about the atoms.", "No self-trapped hole was found. From the likeliest starting structure it spread too far to count as localised in both functionals, even when the forces that it exerts on the atoms were artificially increased. So the trapping energy is given as 0. A large polaron, wider than the cell, isn't ruled out.", "The remaining notes are on the crystal's structure and ground state.", "In r²SCAN+rVV10, a gap as narrow as this crystal's is often half the real one, or less."]}, "run_times": {"this_property": ["Our DFT code, r²SCAN single point, 2 runs (8 atoms): 5 s (75 k-points) and 8 s (200 k-points) on 4 vCPUs (AMD EPYC).", "Our DFT code, r²SCAN single point with band energies, 3 runs (8 atoms, 147 k-points): from 6 s (bands at 3 k-points) to 13 s (bands at 70 k-points) on 4 vCPUs (AMD EPYC), summing to 26 s.", "Our DFT code, r²SCAN DFPT permittivity and Born charges with their ground state (8 atoms, 75 k-points): 13 min on 4 vCPUs (AMD EPYC).", "Our DFT code, r²SCAN DFPT Γ-point phonons with their ground state (8 atoms, 75 k-points): 9.9 min on 16 vCPUs (AMD EPYC)."]}}